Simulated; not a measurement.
{"formula": "CuAu3ZnGa", "space_group": "P2_1/m", "property": "Bader charges", "method": {"name": "r²SCAN, with Bader's analysis of the density", "program": "our DFT code", "known_error": "In our tests on over 100 crystals, our DFT code's and VASP's mean charges of an element differed by 0.01 e in the median, and by about 0.3 e at most, in perchlorates, where our DFT code's match a calculation with all the electrons."}, "notes": ["Sites are numbered by element in the order of the structure's list, and are given only where an element's atoms differ by 0.05 e or more.", "A Bader charge is not an oxidation state: in a salt it's usually smaller, and in an alloy it also counts how the atoms share the space.", "Our own script averages the atoms' charges, and gives any maximum of the density on a bond between two like atoms of a non-metal or metalloid to those atoms.", "Electrons between the atoms, as in an electride, count as an atom's unless the density has a maximum there.", "The values leave out spin–orbit coupling."], "values": {"mean_charges_e": {"Cu": 0.14, "Au": -0.46, "Zn": 0.59, "Ga": 0.64}, "charges_of_unlike_sites_e": {"Au1": -0.42, "Au2": -0.49, "Au3": -0.47}, "mean_basin_volumes_Å3": {"Cu": 12.0, "Au": 19.5, "Zn": 11.6, "Ga": 12.6}}, "structure": {"cell": {"a": 6.523, "b": 3.715, "c": 8.463, "beta": 112.57}, "sites": [["Cu", "2e", -0.0049, 0.25, 0.3938], ["Au", "2e", 0.2863, 0.25, 0.18], ["Au", "2e", 0.674, 0.25, 0.0794], ["Au", "2e", 0.6805, 0.25, 0.5378], ["Zn", "2e", 0.3447, 0.25, 0.6918], ["Ga", "2e", 0.0179, 0.25, 0.8385]], "relaxed_in": "r²SCAN", "starting_structure": "a calculated one from the Alexandria database"}, "ground_state": {"method": "r²SCAN", "program": "our DFT code", "energy_above_hull_meV_per_atom": 49, "magnetic_order": "none"}, "run_times": {"this_property": ["Our DFT code, r²SCAN single point with Bader charges (12 atoms, 462 k-points): 14 s on 16 vCPUs (AMD EPYC)."]}}